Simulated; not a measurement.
{"formula": "CaAg8Zn2", "space_group": "C2/m", "property": "orbital make-up of the electronic states", "method": {"name": "r²SCAN, with Löwdin's projections of the states", "program": "our DFT code", "known_error": "In our tests on 61 crystals, our DFT code and VASP agreed within 0.05 eV on a centre and 1 point on a share nine times in ten, but another choice of orbitals often changes a share by 10 to 60% of itself, and typically moves a centre by 0.1 eV, or by 0.3 for an early metal's d and 0.7 for a metal's p."}, "notes": ["Our DFT code projects the states on free atoms' orbitals, made orthogonal by Löwdin's method, and our own script averages over energy, so counts and shares are approximate.", "A shell's centre is the mean energy of the middle 80% of its filled states, over all its element's atoms, and its marks are the means around their 10% and 90% points. Its count includes its share of the bonds, so a formally empty shell has one too.", "In our tests against measurement (in arXiv:1505.05245 and arXiv:2007.11150), r²SCAN put the d states of Zn and Cd 1.6 to 3.2 eV too high.", "Energies are from the Fermi level, and states are counted down to −12 eV, or −17 for Zn 3d. A shell may have gaps between its marks, so its centre is a mean and needn't be a level. Weight in a distant band can pull a mark far out, and the centre too.", "Densities of states are of both spins, and are converged to about 5%, except beside narrow peaks and in dips. Those at the Fermi level are averaged over about 0.1 eV, so beside a steep edge they take in its tail.", "The empty d shell of Ca is projected on for the shares, and not for the counts.", "The d shell of Ca is wide enough to take in part of the neighbours' states, so its weight at the Fermi level can be too high."], "caution": "Some of these results are doubtful; see the notes after them.", "values": {"filled_shells": {"Ag 4d": {"electrons_per_atom": 9.9, "centre_eV": -5.04, "lower_mark_eV": -6.2, "upper_mark_eV": -3.9}, "Zn 3d": {"electrons_per_atom": 10.0, "centre_eV": -7.71, "lower_mark_eV": -7.9, "upper_mark_eV": -7.0}}, "states_at_the_fermi_level_per_eV_per_atom": 0.25, "mean_states_per_eV_per_atom_in_ranges_from_the_fermi_level": {"−1.5 to 0 eV": 0.28, "−0.3 to 0 eV": 0.25, "0 to 0.3 eV": 0.25, "0 to 1.5 eV": 0.28}, "shares_at_the_fermi_level_percent": {"Ca 3d": 13, "Ag 4d": 8, "the rest": 78}, "states_at_the_fermi_level_per_eV_per_atom_of_its_element": {"Ca 3d": 0.37, "Ag 4d": 0.03, "Zn 3d": 0.004}}, "structure": {"cell": {"a": 14.528, "b": 4.213, "c": 6.746, "beta": 109.6}, "sites": [["Ca", "2a", 0, 0, 0], ["Ag", "4i", 0.1013, 0, 0.4747], ["Ag", "4i", 0.1867, 0, 0.9212], ["Ag", "4i", 0.3499, 0, 0.7742], ["Ag", "4i", 0.4505, 0, 0.28], ["Zn", "4i", 0.2741, 0, 0.3476]], "relaxed_in": "r²SCAN", "starting_structure": "a calculated one from the Alexandria database"}, "ground_state": {"method": "r²SCAN", "program": "our DFT code", "energy_above_hull_meV_per_atom": 59, "magnetic_order": "none"}, "notes_on_the_results": {"notes": ["Within 1.5 eV of the Fermi level the density of states, per eV and atom and averaged over about 0.1 eV, is highest (0.32) at the upper end of that range. Within 1.5 eV of the Fermi level it is lowest (0.24) at +0.05 eV.", "The rest of the states lies in shells that aren't named, such as most elements' outer s, or in no orbital, as between the atoms. At the Fermi level it is so large that the named shells are a poor description. Most metals' empty p shells aren't projected on, so their neighbours' counts and shares take in part of that weight."]}, "run_times": {"this_property": ["Our DFT code, r²SCAN single point with density of states, 2 runs (11 atoms, 486 k-points, 2,816-point k-mesh for the density of states): 51 s each on 16 vCPUs (AMD EPYC).", "Of these, the runs added for the analysis of the shells (methods run: r²SCAN) used 14 vCPU-minutes.", "Of these, the runs added for the analysis of the Fermi level (methods run: r²SCAN) used 14 vCPU-minutes.", "A calculation may also rest on runs that weren't added for it."]}}